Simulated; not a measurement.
{"formula": "PtZn2", "space_group": "Cmcm", "property": "orbital make-up of the electronic states", "method": {"name": "r²SCAN, with Löwdin's projections of the states", "program": "our DFT code", "known_error": "In our tests on 61 crystals, our DFT code and VASP agreed within 0.05 eV on a centre and 1 point on a share nine times in ten, but another choice of orbitals often changes a share by 10 to 60% of itself, and typically moves a centre by 0.1 eV, or by 0.3 for an early metal's d and 0.7 for a metal's p."}, "notes": ["Our DFT code projects the states on free atoms' orbitals, made orthogonal by Löwdin's method, and our own script averages over energy, so counts and shares are approximate.", "A shell's centre is the mean energy of the middle 80% of its filled states, over all its element's atoms, and its marks are the means around their 10% and 90% points. Its count includes its share of the bonds, so a formally empty shell has one too.", "In our tests against measurement (in arXiv:1505.05245 and arXiv:2007.11150), r²SCAN put the d states of Zn and Cd 1.6 to 3.2 eV too high.", "Energies are from the Fermi level, and states are counted down to −12 eV, or −17 for Zn 3d. A shell may have gaps between its marks, so its centre is a mean and needn't be a level. Weight in a distant band can pull a mark far out, and the centre too.", "Densities of states are of both spins, and are converged to about 5%, except beside narrow peaks and in dips. Those at the Fermi level are averaged over about 0.1 eV, so beside a steep edge they take in its tail.", "These states are calculated without spin–orbit coupling, which would split Pt 5d."], "caution": "Some of these results are doubtful; see the notes after them.", "structure": {"cell": {"a": 2.806, "b": 13.916, "c": 4.327}, "sites": [["Pt", "4c", 0, 0.114, 0.25], ["Zn", "4c", 0, 0.4457, 0.25], ["Zn", "4c", 0, 0.7761, 0.25]], "relaxed_in": "r²SCAN", "starting_structure": "a calculated one from the Open Quantum Materials Database"}, "values": {"filled_shells": {"Pt 5d": {"electrons_per_atom": 9.3, "centre_eV": -3.84, "lower_mark_eV": -6.5, "upper_mark_eV": -2.2}, "Zn 3d": {"electrons_per_atom": 10.0, "centre_eV": -7.86, "lower_mark_eV": -8.5, "upper_mark_eV": -7.0}}, "states_at_the_fermi_level_per_eV_per_atom": 0.22, "mean_states_per_eV_per_atom_in_ranges_from_the_fermi_level": {"−1.5 to 0 eV": 0.24, "−0.3 to 0 eV": 0.22, "0 to 0.3 eV": 0.24, "0 to 1.5 eV": 0.3}, "shares_at_the_fermi_level_percent": {"Pt 5d": 23, "Zn 3d": 2, "the rest": 75}, "states_at_the_fermi_level_per_eV_per_atom_of_its_element": {"Pt 5d": 0.15, "Zn 3d": 0.006}}, "ground_state": {"method": "r²SCAN", "program": "our DFT code", "energy_above_hull_meV_per_atom": 16, "magnetic_order": "none"}, "notes_on_the_results": {"notes": ["Within 1.5 eV of the Fermi level the density of states, per eV and atom and averaged over about 0.1 eV, is highest (0.43) at +0.60 eV. Within 1.5 eV of the Fermi level it is lowest (0.21) at the upper end of that range.", "The rest of the states lies in shells that aren't named, such as most elements' outer s, or in no orbital, as between the atoms. At the Fermi level it is so large that the named shells are a poor description. Most metals' empty p shells aren't projected on, so their neighbours' counts and shares take in part of that weight.", "The remaining notes are on the crystal's structure and ground state.", "Another structure of this formula, one from Alexandria in space group Cmcm too, with much the same sites, lies 16 meV per atom below the crystal."]}, "run_times": {"this_property": ["Our DFT code, r²SCAN single point with density of states (6 atoms, 1,352 k-points, 8,640-point k-mesh for the density of states): 22 s on 16 vCPUs (AMD EPYC)."]}}